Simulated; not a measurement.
{"formula": "La8RhAu5", "space_group": "I-4", "property": "Mössbauer parameters", "of": {"nucleus": "197Au"}, "method": {"name": "r²SCAN", "program": "dft", "known_error": "Those of linear gold(I) were 11 to 38% too small, and those of square-planar gold(III) up to 1.9 mm/s off, most of all where the measured one is near zero."}, "notes": ["Spin–orbit coupling is left out, which can move the gradients at and beside Au. In our tests it moved some heavy elements' by next to nothing, and Bi's in Bi₂Se₃ by over half.", "Where the asymmetry is near 1, the signs and Vzz's axis say little.", "The line was fitted to shifts from −1.47 to +2.45 mm/s, so one outside that range may be further off."], "structure": {"cell": {"a": 9.202, "c": 9.573}, "sites": [["La", "8g", 0.0585, 0.1827, 0.3097], ["La", "8g", 0.0632, 0.2923, 0.9434], ["Rh", "2a", 0, 0, 0], ["Au", "2c", 0, 0.5, 0.25], ["Au", "8g", 0.1171, 0.2539, 0.6225]], "relaxed_in": "r²SCAN", "starting_structure": "a calculated one from the Alexandria database"}, "values": {"sites": {"Au1": {"isomer_shift_mm_per_s": null, "quadrupole_splitting_mm_per_s": -2.17, "Vzz_1e21_V_per_m2": -20.4, "asymmetry": 0, "Vzz_axis": "along c"}, "Au2": {"isomer_shift_mm_per_s": null, "quadrupole_splitting_mm_per_s": 2.92, "Vzz_1e21_V_per_m2": 23.9, "asymmetry": 0.99}}}, "ground_state": {"method": "r²SCAN", "program": "dft", "energy_above_hull_meV_per_atom": 56, "magnetic_order": "none"}, "notes_on_the_results": {"notes": ["The parameters are for atoms at rest. Velocities are for the γ ray of 77.3 keV. The splitting has the sign of eQVzz, for the ground level's tabulated quadrupole moment Q of +547 mb (Stone, IAEA, INDC(NDS)-0833, 2021). A site's number counts its element's sites in the structure's order.", "At Au1 the isomer shift comes out as +7.83 mm/s.", "At Au2 the isomer shift comes out as +7.75 mm/s.", "At Au2 the asymmetry is so near 1 that the quadrupole splitting and Vzz have no sign.", "By Löwdin's projections in the DFT code, Au1's d orbitals hold 9.55 electrons, and dxy + dx²−y² − (dxz + dyz)/2 − dz² is −0.04, with z along the axis of Vzz; Au2's d orbitals hold 9.56 electrons, and dxy + dx²−y² − (dxz + dyz)/2 − dz² is −0.02, with z along the axis of Vzz. These counts move charge from anions to cations, so they compare only between sites with like neighbours, and to about 0.03 electron. A positive imbalance makes Vzz more positive, but uneven p orbitals, which aren't counted, often outweigh it.", "The isomer shift is against a source in Pt, from the density at the nucleus by a straight line that is fitted to the measured shifts of 12 sites. It misses those by nearly a fifth of their range, so the shift isn't given as a value."]}, "run_times": {"this_property": ["r²SCAN single point with electric field gradients (14 atoms, 500 k-points): 8.2 min on 4 vCPUs (Intel Xeon).", "r²SCAN single point with electric field gradients on a coarser k-mesh as a check (14 atoms, 6×6×6 k-mesh): 1.8 min on 4 vCPUs (Intel Xeon).", "r²SCAN single point (14 atoms, 6×6×6 k-mesh): 43 s on 16 vCPUs (Intel Xeon).", "Together these used 51 vCPU-minutes."]}}